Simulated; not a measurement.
{"property": "core-level binding energies and their shifts (XPS)", "surface": "hydroxylated monoclinic HfO₂(-111), with 2.3 terminal OH and 2.3 bridging OH per nm²", "species": "Hhfac (hexafluoroacetylacetone (enol)), adsorbed whole. 1 of its O is bonded to 1 Hf of the surface; 1 of its C is bonded to 1 O of the surface; 1 of its F is bonded to 1 Hf of the surface. It accepts 1 hydrogen bond. Within the slab 1 Hf–O and 1 O–H bonds opened and 1 Hf–O and 1 O–H bonds formed.", "structure_from": "r²SCAN+rVV10 in our DFT code relaxed it, after a search with a learned potential. It's the lowest structure found in which the adsorbate stays whole, but the search also met a lower product of a reaction. In that functional it lies at -1.79 eV from the clean slab and the free adsorbate.", "series": ["Core levels after adsorption of the β-diketones on hydroxylated monoclinic HfO₂(-111), with 2.3 terminal OH and 2.3 bridging OH per nm², changing the end groups", "Core levels after adsorption of Hhfac on hydroxylated crystalline oxides, changing the oxide", "Core levels after adsorption of Hhfac on hydroxylated HfO₂, changing its form and face", "Core levels after adsorption of Hhfac on the metals, nitrides and oxides that meet in selective deposition, changing the surface", "Core levels after adsorption of Hhfac on monoclinic HfO₂(-111), changing how the surface is ended"], "slab": "The slab was cut from the bulk crystal, with 3 trilayers, of which the lowest is held. Water was split on it, at places that were sought with the learned potential PET-MAD and ranked in r²SCAN+rVV10. Its back has the same ending, which is held too. Here its cell has 14 H, 80 O, 36 Hf, 5 C and 6 F in all, on 1.31 nm², which makes 0.76 of the added species per nm². A terminal OH can lean over to bridge two Hf at almost no change of energy, so an adsorbate can move it. On the like face of ZrO₂ every OH is bridging.", "definition": "A binding energy is the energy that takes one electron out of that atom's core shell, with the other electrons relaxed and the nuclei held, as in the main line of an X-ray photoelectron spectrum (XPS). It counts from the clean face's vacuum level, with the substrate's own lines held where they are on the clean face, as spectra are aligned in practice. A measured spectrum counts from the sample's Fermi level, and so lies several eV lower, so it's the distances between the lines here, the substrate's included, that compare with one. A shift is this line less the other, so that a positive one is a higher binding energy. Its initial-state part is the change in the depth of the shell's Kohn–Sham level without a hole, and its final-state part is the rest, which is negative where the hole is better screened. Satellites, multiplets and vibrations are left out.", "method": "Plane-wave PAW DFT in VASP 6.6.1, in r²SCAN, HSE06 and PBEsol, all on that one structure, with a cutoff of 450 eV, real-space projectors, Gaussian smearing of 0.05 eV, the Γ point, and the Coulomb kernel cut off across the vacuum. The PAW files are H, O, Hf_sv_GW, C and F. Each energy is the difference of two self-consistent total energies, with and without the hole (ΔSCF). The hole is spherical and has no spin, and the rest of the core is frozen. The runs have no spin. The electron leaves the slab. Our own classical correction turns the thin slab, with a hole in every cell, into a thick solid with one hole. It treats the hole as a charge in a layered dielectric (after Komsa and Pasquarello, Phys. Rev. Lett. 110, 095505, 2013), whose permittivity is the slab's own answer to a field in r²SCAN. With a hole the bands' fillings are held, with few or no empty bands, so VASP's warnings of too few bands and of their order are expected. The energy is minimised until a step gains under 3 meV, or for at most 16 steps (twice, if those still gain over 30), in PBEsol from the ground state's orbitals, and then in each other functional from the last one's. That aims at the state which grows out of the ground state, though where the hole pulls an empty level down, electrons can drift into it. Charges are Bader's, from critic2, and count the hole's own. They're only a rough guide to a shift, since a hole makes its atom's basin swell, and the border between two atoms of one element moves easily. So a species' gain of Bader electrons overstates what the hole draws from the slab, most of all where its atom is bonded to the surface. A bond here is a distance within about 0.4 Å of the sum of two covalent radii.", "scale": "The calculation gives only differences, so each functional is made to match one measured line of each element, which no shift depends on: F 1s at 694.31 eV in HF gas (as given by Beach, 1985); O 1s at 539.9 eV in H2O gas (as given by Ozaki et al., 2016); C 1s at 290.84 eV in CH4 gas (as given by Wang and Chong, 2025); Hf 4f7/2 at 14.2 eV from the Fermi level in hafnium (as given by the X-Ray Data Booklet), with HSE06 made to match r²SCAN on HfCl4 gas instead. ", "known_errors": "Our lab check was on OH, water and small molecules on oxides, half of them on TiO₂. r²SCAN missed 14 measured shifts between two lines of one element in one sample by 0.30 eV on average, or 11% of their mean size (HSE06 by 0.31 eV and PBEsol by 0.29 eV), and by 1.1 at most, and had the right sign in 14 of the 14 of 0.2 eV or more. It missed 4 distances between lines of unlike elements by 0.34 eV on average, or 0.16% (HSE06 by 0.26 eV and PBEsol by 0.53 eV), and by 0.5 at most. That met our own marks. It had no case like this one, with such a species on this sort of substrate, so these values' errors may be larger. A transition metal's own line in a compound is less sure: r²SCAN missed 6 measured shifts of Ti, Cr, Fe and Co between gases by 0.45 eV on average, or 18% (HSE06 by 0.30 eV). The scale of Hf is set in a metallic crystal, and carries over to other materials less well. On such scales r²SCAN's binding energies of gases were off from measurements by -0.1 to +0.1 eV for Sn, -1.2 to -0.3 eV for Ti, -1.1 to -0.3 eV for Cr, +0.3 to +0.4 eV for Fe and +0.2 to +0.9 eV for Co (at most 0.3%), and no other element was tested. A distance between such a line and another element's has that error too, and shifts between like compounds should be surer. On the molecules by which we chose the PAW files, r²SCAN's shifts differed on average from those of all-electron PySCF, whose whole core relaxes, by 0.03 eV for F (3%; 8 molecules; 0.01 eV in the final-state part alone), 0.03 eV for O (2%; 8 molecules; 0.05 eV in the final-state part alone), 0.05 eV for C (1%; 10 molecules; 0.03 eV in the final-state part alone) and 0.04 eV for Hf (2%; 3 molecules; 0.25 eV in the final-state part alone). In tests on a few insulators and semiconductors, a line moved by 0.03 eV on average and 0.16 at most with the holes twice as far apart, at the same coverage (21 holes, in PBEsol); by 0.03 eV on average and 0.10 at most with a thicker slab (9 holes, in PBEsol); by 0.01 eV on average and 0.08 at most with a finer k-mesh (15 holes, in PBEsol); by 0.03 eV on average and 0.13 at most with a cutoff of 600 eV and exact projectors (9 holes, in r²SCAN). Between our thin slabs of one compound, the distance of the substrate's own lines from each other varies by up to about 0.4 eV (0.7 in SrTiO₃). No shift of a surface species from a free molecule was checked against measurements, and such a one also has the error of the face's vacuum level. The lines are for this coverage, and include the field of the species in the other cells. In three PBEsol tests outside metals, a quarter of the coverage moved a line by 0.14 to 0.37 eV, or 14 to 27% of the species' change to the vacuum level. A line also depends on its structure: bonds 0.02 Å shorter moved one molecule's Hf 4f by 0.22 eV.", "not_calculated": "The lines of 1 further sort of atom in or beside the species.", "substrate": {"about": "Its own lines are of a hole on one atom near the clean slab's middle, which is only 5 Å under its outermost atoms, moved by their initial-state shifts to the mean of that element's atoms there.", "binding_energy_eV": {"Hf 4f7/2": {"r²SCAN": 21.33, "HSE06": 21.31, "PBEsol": 20.97}, "O 1s": {"r²SCAN": 535.2, "HSE06": 535.2, "PBEsol": 535.35}}, "standard_deviation_of_those_atoms'_levels_in_r²SCAN_eV": {"Hf": 0.05, "O": 0.21}, "electronic_permittivity_in_the_slab's_middle_in_r²SCAN": 4.5, "change_of_the_vacuum_level_from_the_clean_face's_in_r²SCAN_eV": -0.24}, "lines": [{"line": "F 1s", "atom": "F1", "which_is": "F in Hhfac, bonded to C, and to Hf of the surface", "atoms_like_it_with_itself": 1, "bond_lengths_ang": {"C": [1.4], "surface Hf": [2.49]}, "height_over_the_clean_face's_outermost_heavy_atom_ang": 0.6, "binding_energy_eV": {"r²SCAN": 693.04, "HSE06": 693.06, "PBEsol": 692.92}, "shifts": [{"from": "free Hhfac's F bonded to C (the one at 694.42 eV in r²SCAN, 1.35 Å from its heavy neighbour)", "eV": {"r²SCAN": -1.38, "HSE06": -1.42, "PBEsol": -1.46}, "initial-state_part_in_r²SCAN_eV": 0.26, "final-state_part_in_r²SCAN_eV": -1.64}], "in_r²SCAN": {"bader_charge_without_and_with_the_hole_e": [-0.68, 0.03], "species'_gain_of_bader_electrons_with_the_hole": 0.12, "correction_for_the_hole's_images_already_included_eV": 2.66}}, {"line": "O 1s", "atom": "O2", "which_is": "O in Hhfac, bonded to C, and to Hf of the surface", "atoms_like_it_with_itself": 1, "bond_lengths_ang": {"C": [1.3], "surface Hf": [2.11]}, "height_over_the_clean_face's_outermost_heavy_atom_ang": 0.1, "binding_energy_eV": {"r²SCAN": 536.82, "HSE06": 536.75, "PBEsol": 536.83}, "shifts": [{"from": "the substrate's own line", "eV": {"r²SCAN": 1.62, "HSE06": 1.55, "PBEsol": 1.48}, "initial-state_part_in_r²SCAN_eV": 0.84, "final-state_part_in_r²SCAN_eV": 0.78}, {"from": "free Hhfac's O bonded to C", "eV": {"r²SCAN": -2.09, "HSE06": -2.16, "PBEsol": -2.11}, "initial-state_part_in_r²SCAN_eV": -0.82, "final-state_part_in_r²SCAN_eV": -1.27}], "in_r²SCAN": {"bader_charge_without_and_with_the_hole_e": [-1.25, -0.74], "species'_gain_of_bader_electrons_with_the_hole": 0.22, "correction_for_the_hole's_images_already_included_eV": 2.58}}, {"line": "C 1s", "atom": "C3", "which_is": "C in Hhfac, bonded to O and 2 C, and to O of the surface", "atoms_like_it_with_itself": 1, "bond_lengths_ang": {"O": [1.43], "C": [1.51, 1.56], "surface O": [1.38]}, "height_over_the_clean_face's_outermost_heavy_atom_ang": 0.8, "binding_energy_eV": {"r²SCAN": 294.12, "HSE06": 294.3, "PBEsol": 294.01}, "shifts": [{"from": "free Hhfac's C bonded to O and 2 C (the one at 294.33 eV in r²SCAN, 1.31, 1.36 and 1.52 Å from its heavy neighbours)", "eV": {"r²SCAN": -0.21, "HSE06": -0.18, "PBEsol": -0.25}, "initial-state_part_in_r²SCAN_eV": 0.76, "final-state_part_in_r²SCAN_eV": -0.97}], "in_r²SCAN": {"bader_charge_without_and_with_the_hole_e": [1.17, 0.03], "species'_gain_of_bader_electrons_with_the_hole": 0.67, "correction_for_the_hole's_images_already_included_eV": 2.66}}, {"line": "F 1s", "atom": "F4", "which_is": "F in Hhfac, bonded to C", "atoms_like_it_with_itself": 5, "bond_lengths_ang": {"C": [1.35]}, "height_over_the_clean_face's_outermost_heavy_atom_ang": 2.8, "binding_energy_eV": {"r²SCAN": 693.55, "HSE06": 693.59, "PBEsol": 693.47}, "shifts": [{"from": "free Hhfac's F bonded to C (the mean of 5 such atoms, at 694.50 eV in r²SCAN, which lie from 694.41 to 694.63)", "eV": {"r²SCAN": -0.96, "HSE06": -0.96, "PBEsol": -0.99}, "initial-state_part_in_r²SCAN_eV": 0.08, "final-state_part_in_r²SCAN_eV": -1.04}], "in_r²SCAN": {"bader_charge_without_and_with_the_hole_e": [-0.66, 0.07], "species'_gain_of_bader_electrons_with_the_hole": 0.17, "range_of_the_like_atoms'_initial-state_shifts_from_this_one_eV": [-0.07, 0.07], "correction_for_the_hole's_images_already_included_eV": 2.89}}, {"line": "O 1s", "atom": "O5", "which_is": "O in Hhfac, bonded to H and C", "atoms_like_it_with_itself": 1, "bond_lengths_ang": {"H": [0.97], "C": [1.43]}, "hydrogen_bonds": ["accepted from O, 1.80 Å from the H"], "height_over_the_clean_face's_outermost_heavy_atom_ang": 1.2, "binding_energy_eV": {"r²SCAN": 538.76, "HSE06": 538.79, "PBEsol": 538.72}, "shifts": [{"from": "the substrate's own line", "eV": {"r²SCAN": 3.55, "HSE06": 3.59, "PBEsol": 3.38}, "initial-state_part_in_r²SCAN_eV": 1.96, "final-state_part_in_r²SCAN_eV": 1.59}, {"from": "free Hhfac's O bonded to H and C", "eV": {"r²SCAN": -1.68, "HSE06": -1.63, "PBEsol": -1.67}, "initial-state_part_in_r²SCAN_eV": -0.7, "final-state_part_in_r²SCAN_eV": -0.98}], "in_r²SCAN": {"bader_charge_without_and_with_the_hole_e": [-1.18, -0.79], "species'_gain_of_bader_electrons_with_the_hole": 0.21, "correction_for_the_hole's_images_already_included_eV": 2.69}}, {"line": "C 1s", "atom": "C6", "which_is": "C in Hhfac, bonded to O and 2 C", "atoms_like_it_with_itself": 1, "bond_lengths_ang": {"O": [1.3], "C": [1.35, 1.52]}, "height_over_the_clean_face's_outermost_heavy_atom_ang": 0.9, "binding_energy_eV": {"r²SCAN": 292.17, "HSE06": 292.34, "PBEsol": 292.07}, "shifts": [{"from": "free Hhfac's C bonded to O and 2 C (the one at 294.47 eV in r²SCAN, 1.23, 1.43 and 1.54 Å from its heavy neighbours)", "eV": {"r²SCAN": -2.3, "HSE06": -2.39, "PBEsol": -2.29}, "initial-state_part_in_r²SCAN_eV": -0.93, "final-state_part_in_r²SCAN_eV": -1.37}], "in_r²SCAN": {"bader_charge_without_and_with_the_hole_e": [0.61, -0.42], "species'_gain_of_bader_electrons_with_the_hole": 0.21, "correction_for_the_hole's_images_already_included_eV": 2.68}}, {"line": "C 1s", "atom": "C7", "which_is": "C in Hhfac, bonded to 3 F and C", "atoms_like_it_with_itself": 2, "bond_lengths_ang": {"F": [1.33, 1.35, 1.35], "C": [1.56]}, "height_over_the_clean_face's_outermost_heavy_atom_ang": 1.5, "binding_energy_eV": {"r²SCAN": 297.51, "HSE06": 297.78, "PBEsol": 297.3}, "shifts": [{"from": "free Hhfac's C bonded to 3 F and C (the one at 299.11 eV in r²SCAN, 1.34, 1.34, 1.34 and 1.52 Å from its heavy neighbours)", "eV": {"HSE06": -1.58}, "initial-state_part_in_r²SCAN_eV": -0.34, "final-state_part_in_r²SCAN_eV": -1.26}], "in_r²SCAN": {"bader_charge_without_and_with_the_hole_e": [1.82, 0.91], "species'_gain_of_bader_electrons_with_the_hole": 0.19, "range_of_the_like_atoms'_initial-state_shifts_from_this_one_eV": [0.0, 0.14], "correction_for_the_hole's_images_already_included_eV": 2.75}}, {"line": "C 1s", "atom": "C8", "which_is": "C in Hhfac, bonded to H and 2 C", "atoms_like_it_with_itself": 1, "bond_lengths_ang": {"H": [1.08], "C": [1.35, 1.51]}, "height_over_the_clean_face's_outermost_heavy_atom_ang": 1.3, "binding_energy_eV": {"r²SCAN": 289.65, "HSE06": 289.72, "PBEsol": 289.68}, "shifts": [{"from": "free Hhfac's C bonded to H and 2 C", "eV": {"r²SCAN": -2.14, "HSE06": -2.11, "PBEsol": -2.13}, "initial-state_part_in_r²SCAN_eV": -0.66, "final-state_part_in_r²SCAN_eV": -1.48}], "in_r²SCAN": {"bader_charge_without_and_with_the_hole_e": [0.06, -1.21], "species'_gain_of_bader_electrons_with_the_hole": 0.21, "correction_for_the_hole's_images_already_included_eV": 2.68}}, {"line": "Hf 4f7/2", "atom": "Hf9", "which_is": "surface Hf bonded to 6 O, and to O of the species", "atoms_like_it_with_itself": 1, "bond_lengths_ang": {"O": [2.07, 2.12, 2.14, 2.14, 2.18, 2.23], "species O": [2.11]}, "height_over_the_clean_face's_outermost_heavy_atom_ang": -2.0, "binding_energy_eV": {"r²SCAN": 21.39, "HSE06": 21.38, "PBEsol": 21.01}, "shifts": [{"from": "the substrate's own line", "eV": {"r²SCAN": 0.06, "HSE06": 0.07, "PBEsol": 0.04}, "initial-state_part_in_r²SCAN_eV": 0.01, "final-state_part_in_r²SCAN_eV": 0.05}], "in_r²SCAN": {"bader_charge_without_and_with_the_hole_e": [2.65, 2.79], "correction_for_the_hole's_images_already_included_eV": 2.34}}, {"line": "O 1s", "atom": "O10", "which_is": "surface O bonded to 2 Hf, and to C of the species", "atoms_like_it_with_itself": 1, "bond_lengths_ang": {"Hf": [2.21, 2.25], "species C": [1.38]}, "height_over_the_clean_face's_outermost_heavy_atom_ang": -0.5, "binding_energy_eV": {"r²SCAN": 537.06, "HSE06": 537.07, "PBEsol": 537.1}, "shifts": [{"from": "the substrate's own line", "eV": {"r²SCAN": 1.85, "HSE06": 1.87, "PBEsol": 1.75}, "initial-state_part_in_r²SCAN_eV": 1.09, "final-state_part_in_r²SCAN_eV": 0.76}], "in_r²SCAN": {"bader_charge_without_and_with_the_hole_e": [-1.26, -0.74], "correction_for_the_hole's_images_already_included_eV": 2.51}}, {"line": "O 1s", "atom": "O11", "which_is": "surface O bonded to 2 H and Hf", "atoms_like_it_with_itself": 1, "bond_lengths_ang": {"H": [0.97, 0.98], "Hf": [2.28]}, "hydrogen_bonds": ["donated to O, 1.80 Å from the H"], "height_over_the_clean_face's_outermost_heavy_atom_ang": 0.4, "binding_energy_eV": {"r²SCAN": 538.55, "HSE06": 538.57, "PBEsol": 538.43}, "shifts": [{"from": "the substrate's own line", "eV": {"r²SCAN": 3.35, "HSE06": 3.37, "PBEsol": 3.08}, "initial-state_part_in_r²SCAN_eV": 1.41, "final-state_part_in_r²SCAN_eV": 1.94}], "in_r²SCAN": {"bader_charge_without_and_with_the_hole_e": [-1.33, null], "correction_for_the_hole's_images_already_included_eV": 2.56}}, {"line": "Hf 4f7/2", "atom": "Hf12", "which_is": "surface Hf bonded to 6 O, and to F of the species", "atoms_like_it_with_itself": 1, "bond_lengths_ang": {"O": [2.0, 2.11, 2.12, 2.14, 2.15, 2.24], "species F": [2.49]}, "height_over_the_clean_face's_outermost_heavy_atom_ang": -1.9, "binding_energy_eV": {"r²SCAN": 21.54, "HSE06": 21.55, "PBEsol": 21.19}, "shifts": [{"from": "the substrate's own line", "eV": {"r²SCAN": 0.22, "HSE06": 0.24, "PBEsol": 0.21}, "initial-state_part_in_r²SCAN_eV": 0.15, "final-state_part_in_r²SCAN_eV": 0.07}], "in_r²SCAN": {"bader_charge_without_and_with_the_hole_e": [2.65, 2.79], "correction_for_the_hole's_images_already_included_eV": 2.31}}], "agreement_of_the_functionals": {"shifts_whose_sign_they_agree_on": 13, "shifts_whose_sign_they_disagree_on": 0, "other_shifts_within_0.1_eV_of_zero_in_one_or_more": 1, "their_mean_span": "0.09 eV, or 6% of the shifts' mean size"}, "clean_face's_top_atoms'_binding_energies_in_r²SCAN_eV": ["O bonded to H and Hf, 0.0 Å deep: 535.96", "Hf bonded to 7 O, 1.9 Å deep: 21.28", "Hf bonded to 7 O, 2.2 Å deep: 21.59", "O bonded to H and 2 Hf, 0.6 Å deep: 536.22", "O bonded to 3 Hf, 1.3 Å deep: 534.75", "O bonded to 3 Hf, 1.2 Å deep: 535.15", "Hf bonded to 6 O, 1.9 Å deep: 21.52", "O bonded to 4 Hf, 2.8 Å deep: 535.51", "O bonded to 3 Hf, 2.0 Å deep: 534.75", "O bonded to 3 Hf, 1.7 Å deep: 535.11", "O bonded to 3 Hf, 3.2 Å deep: 535.19"], "structure": {"about": "In Å, with z along the outward normal. The atoms with lines are numbered, and the rest of the species and the slab's nearest atoms follow.", "cell_ang": [[11.87, 0.0, 0.0], [-4.945, 11.033, 0.0], [0.0, 0.0, 24.0]], "atoms": ["F1 0.00 0.00 0.00", "O2 2.52 -1.75 -0.48", "C3 1.17 -4.31 0.25", "F4 0.44 -5.36 2.26", "O5 2.48 -4.74 0.64", "C6 1.51 -1.82 0.34", "C7 0.19 -5.30 0.94", "C8 0.85 -2.93 0.74", "Hf9 2.69 -1.41 -2.55", "O10 1.07 -4.43 -1.12", "O11 4.91 -3.63 -0.13", "Hf12 -0.43 -0.15 -2.44", "F -1.09 -4.88 0.81", "F 0.27 -6.54 0.45", "C 1.00 -0.48 0.85", "F 0.43 -0.54 2.05", "F 1.94 0.45 0.87", "H 0.06 -2.81 1.48", "H 2.53 -4.66 1.60", "H 4.74 -2.68 -0.06", "H 4.06 -4.07 0.10", "O -0.37 -0.40 -4.42", "O 0.70 -1.97 -2.44", "O 1.59 0.42 -2.36", "O 3.11 -3.40 -3.15", "O -1.68 -1.71 -1.74", "O 4.72 -1.72 -1.96", "O -0.86 1.89 -1.92", "O 3.89 0.20 -3.41", "Hf -0.61 -3.55 -2.26", "O 2.32 -1.42 -4.75", "O -2.50 0.29 -3.21", "Hf 2.18 -5.40 -2.81", "Hf 5.17 -3.85 -2.38", "H -3.05 -5.77 -0.03", "O 0.45 -4.44 -3.69", "O 3.92 -5.49 -1.76", "O 0.93 -6.95 -2.35", "O -1.51 -5.47 -1.94", "H -2.42 1.61 -0.03", "O 7.19 -3.26 -2.31", "O -3.84 -5.73 -0.57", "O -5.16 -8.02 -1.20"]}, "run_times": ["the ground state of a slab in VASP, in PBEsol and then r²SCAN and then HSE06, with its answer to a field (141 atoms): 5,883 s on 16 vCPUs (AMD EPYC).", "a core hole of a slab in VASP, in PBEsol and then r²SCAN and then HSE06, 12 runs (141 atoms): 1,901 to 3,714 s each on 16 vCPUs (AMD EPYC)."]}